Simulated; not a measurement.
{"material": "amorphous SiO₂/largely crystalline HfO₂ with an oxide layer of 75% Mg and 25% Sr", "family": "dipole layers between amorphous silica and largely crystalline hafnia", "design": {"dopant": "Sr", "codopant": "Mg", "share": 75}, "added_cations_1e14_per_cm2": {"Mg": 5.44, "Sr": 1.81}, "method": "Learned potentials made this structure. NEP89 quenched the two films, and PET-MAD relaxed them, and then, with every mass set to 25 u, melted the middle of the stack at 5000 K, held it at 3200 K for 4.5 ps, cooled it to 1400 K in 9 ps and then to 100 K, and relaxed it. r²SCAN at 500 eV (PAW, Γ point, dipole correction) then relaxed it for up to 12 steps, towards 0.12 eV/Å. Atoms tagged 0 stayed where the potentials put them, and those tagged 2 moved as one body. The undoped stacks' and crystalline oxides' values were calculated beforehand in the DFT code, with the same PAW files. A threshold shift is the vacuum step of a blank, which is the same stack with a layer of HfO₂, less this stack's.", "check_against_measurements": "This method missed its check: for six elements, differences between mean shifts were 0.32 V off, where 0.25 was allowed and predicting no change gives 0.44. That supports a large change's direction, and not its size. The other quantities are unchecked. Measured with Sr alone, in other stacks: the most negative of five caps of unknown dose (Kirsch et al., Applied Physics Letters, 2008), whose shifts were 0.25 to 0.6 V in size (Sivasubramani et al., VLSI Symposium 2007).", "limits": "There is no silicon channel, gate metal or fixed charge, and the layer was put at the interface by hand. The potentials have no explicit long-range electrostatics. PET-MAD's energies favour large dipoles more than r²SCAN's do, so it probably exaggerates differences between layers. The slab's free faces can set its gap. The melt's height is fixed by an assumed volume for each oxide, which the added thickness mostly repeats.", "note": "This is one small glass. Its step scatters from glass to glass by 0.6 to 1.2 V, depending on the layer, so only the mean of many is a prediction. A state's shares are as the DFT code divides it among the atoms, and another division would give other shares.", "zero_of_the_shifts": "The blank only adds HfO₂ to HfO₂, which should shift nothing, yet its vacuum step lies 0.26 ± 0.05 V from that of the stack with no layer, for an unknown cause. So the zero of these shifts is unsure by about that much, and those from the blank were mostly more negative than the measured ones.", "threshold_shift_of_all_cells_V": {"mean": -0.595, "standard_error": 0.08, "cells": 128, "mean_from_the_stack_with_no_layer": -0.33}, "r2SCAN": {"vacuum_step_hafnia_less_silica_eV": 1.129, "slab_gap_eV": 2.87, "highest_filled_state_shares": {"O": 0.96, "Si": 0.0, "Hf": 0.04, "Mg": 0.0, "Sr": 0.0}, "lowest_empty_state_shares": {"O": 0.71, "Si": 0.21, "Hf": 0.01, "Mg": 0.05, "Sr": 0.02}, "threshold_shift_V": -2.747, "largest_force_left_eV_per_angstrom": 0.114, "dopants": {"Mg": {"effective_coordination_number": 4.32, "oxygen_bond_angstrom": 2.03, "share_of_its_oxygens_on_Si": 0.55, "share_of_its_oxygens_on_Hf": 0.65}, "Sr": {"effective_coordination_number": 6.2, "oxygen_bond_angstrom": 2.597, "share_of_its_oxygens_on_Si": 0.64, "share_of_its_oxygens_on_Hf": 0.5}}, "Si_O_Si_bridges": 40, "oxygens_on_one_Si": 16, "O_O_bonds": 0}, "structure_from_the_learned_potentials": {"cell_angstrom": [10.5, 10.5, 28.0], "elements": "O O O O Si O Si O O O O O Si O O Si Si Si O Si Si O O O Si O Si O O Si O O O Si O O O O O Si Si O O Si O O O O O Si Si O O O O O O Si Si O Si O O O Si Si O O Si O O Si O O Hf Hf O O O O O O O O O Hf Hf O Hf O Hf Hf Hf Hf O O Hf O Hf O O O O O O O O Hf Hf O Hf Hf Hf O O O Hf O O O O O O Hf O Hf O O O O O O Hf Hf O O O Hf O O O O Hf Hf Mg O Sr O Mg Mg O Mg Mg O O Sr O O Mg O", "tags": "1011000011011110101110010000111011011111000100010111010000001110010100101121121211222112121112222122121112122222112222212112111112122121111222121111111111111111", "positions_angstrom": [[2.299, 7.497, 10.127], [8.443, 6.073, 7.691], [10.392, 10.191, 13.113], [0.666, 9.36, 10.048], [9.724, 2.888, 8.172], [2.887, 0.908, 7.876], [4.263, 3.494, 6.844], [10.034, 6.24, 5.681], [3.414, 6.256, 15.463], [9.045, 2.95, 11.769], [4.219, 4.968, 6.177], [2.029, 7.844, 17.101], [3.509, 1.821, 9.118], [4.695, 6.612, 10.596], [2.181, 8.566, 14.656], [7.697, 0.242, 5.702], [10.072, 3.958, 12.626], [8.454, 5.959, 6.057], [6.893, 6.291, 11.946], [2.519, 3.842, 11.122], [9.987, 8.62, 13.17], [3.634, 6.554, 8.039], [2.22, 6.694, 5.875], [8.926, 6.382, 10.248], [1.938, 1.7, 6.79], [7.77, 4.581, 5.467], [6.352, 8.117, 5.961], [4.83, 7.526, 5.817], [7.668, 4.099, 9.709], [5.921, 0.369, 10.645], [6.94, 1.659, 10.853], [3.028, 2.708, 6.088], [8.913, 8.83, 8.85], [8.709, 5.294, 9.1], [8.655, 2.882, 6.984], [9.191, 1.952, 9.427], [0.668, 7.809, 12.278], [3.733, 3.907, 12.196], [2.51, 2.324, 10.344], [6.187, 3.908, 15.324], [7.491, 9.409, 8.345], [9.236, 10.458, 5.258], [0.541, 7.594, 7.776], [8.113, 2.702, 10.462], [6.641, 9.567, 5.229], [3.904, 3.24, 8.436], [10.012, 4.357, 8.807], [6.678, 9.754, 9.709], [6.643, 8.289, 7.544], [3.412, 6.412, 9.663], [2.022, 7.135, 15.552], [2.577, 9.56, 11.865], [7.672, 0.173, 7.336], [5.609, 5.097, 14.348], [0.144, 10.117, 7.543], [0.609, 8.67, 5.374], [5.844, 3.1, 6.673], [0.024, 8.908, 8.624], [0.727, 7.261, 6.175], [7.322, 1.73, 5.15], [8.461, 6.503, 11.83], [1.006, 3.808, 11.766], [2.672, 4.992, 10.018], [1.306, 0.767, 5.618], [0.179, 10.134, 5.913], [1.602, 8.491, 11.155], [0.671, 2.4, 7.591], [8.678, 8.046, 12.34], [3.73, 6.478, 6.442], [7.495, 7.1, 5.415], [4.685, 0.981, 9.795], [7.357, 3.101, 6.056], [10.438, 1.961, 19.056], [7.356, 7.012, 15.907], [7.431, 7.176, 22.422], [0.853, 3.789, 18.681], [10.181, 5.412, 19.225], [8.579, 1.927, 22.85], [4.827, 5.063, 19.158], [8.905, 3.678, 21.037], [5.016, 2.001, 19.273], [4.801, 0.482, 17.001], [3.328, 5.423, 22.848], [0.931, 3.674, 20.844], [0.892, 8.926, 22.803], [0.592, 0.134, 18.509], [8.394, 8.876, 16.411], [8.58, 8.925, 22.85], [6.291, 3.572, 18.743], [6.18, 3.679, 20.838], [3.752, 9.348, 13.548], [2.968, 1.724, 16.484], [0.642, 7.096, 18.634], [7.431, 3.677, 22.424], [3.334, 8.93, 22.847], [6.138, 8.928, 22.792], [4.77, 8.929, 21.317], [10.298, 4.027, 16.93], [10.022, 8.927, 21.328], [3.334, 1.927, 22.846], [9.407, 5.426, 12.603], [3.65, 3.677, 21.029], [4.779, 9.242, 19.114], [10.494, 8.91, 19.256], [9.622, 7.225, 17.344], [3.655, 7.177, 21.037], [5.842, 2.472, 14.677], [4.77, 1.929, 21.317], [7.434, 0.176, 22.424], [0.89, 1.928, 22.805], [10.022, 1.928, 21.329], [2.184, 3.675, 22.427], [6.175, 0.347, 18.684], [7.301, 1.943, 18.033], [8.903, 7.18, 21.032], [6.134, 5.428, 22.794], [2.184, 7.177, 22.428], [6.181, 7.175, 20.836], [0.933, 7.18, 20.843], [4.777, 7.099, 17.281], [3.654, 0.18, 21.03], [7.387, 9.445, 18.001], [7.762, 4.11, 15.606], [2.189, 0.176, 22.429], [2.922, 3.28, 15.218], [3.918, 9.055, 17.409], [7.674, 4.935, 18.324], [2.576, 3.112, 17.863], [2.061, 5.57, 18.428], [0.886, 5.431, 22.796], [2.428, 10.439, 17.852], [8.576, 5.43, 22.847], [4.768, 5.426, 21.319], [3.819, 5.302, 17.536], [6.138, 1.93, 22.791], [5.374, 4.046, 16.787], [1.203, 1.238, 15.878], [8.738, 5.465, 16.866], [7.597, 10.339, 15.347], [8.907, 0.177, 21.038], [0.932, 0.176, 20.848], [6.182, 0.176, 20.838], [5.424, 7.028, 15.291], [10.018, 5.43, 21.323], [5.849, 7.982, 11.543], [0.889, 6.059, 15.309], [8.985, 1.914, 16.04], [3.887, 0.708, 14.236], [0.611, 9.98, 15.18], [1.098, 4.104, 15.307], [9.837, 8.398, 14.751], [5.069, 5.574, 12.424], [5.783, 0.498, 15.255], [4.836, 7.577, 13.266], [10.331, 3.319, 14.038], [0.503, 1.094, 11.392], [4.814, 8.978, 15.421], [5.466, 9.978, 11.91], [4.052, 2.689, 13.783], [9.99, 10.137, 16.905]]}, "structure_after_r2SCAN": {"cell_angstrom": [10.5, 10.5, 28.0], "elements": "O O O O Si O Si O O O O O Si O O Si Si Si O Si Si O O O Si O Si O O Si O O O Si O O O O O Si Si O O Si O O O O O Si Si O O O O O O Si Si O Si O O O Si Si O O Si O O Si O O Hf Hf O O O O O O O O O Hf Hf O Hf O Hf Hf Hf Hf O O Hf O Hf O O O O O O O O Hf Hf O Hf Hf Hf O O O Hf O O O O O O Hf O Hf O O O O O O Hf Hf O O O Hf O O O O Hf Hf Mg O Sr O Mg Mg O Mg Mg O O Sr O O Mg O", "tags": "1011000011011110101110010000111011011111000100010111010000001110010100101121121211222112121112222122121112122222112222212112111112122121111222121111111111111111", "positions_angstrom": [[2.324, 7.594, 10.074], [8.443, 6.073, 7.691], [10.35, 10.229, 12.971], [0.648, 9.423, 10.013], [9.724, 2.888, 8.172], [2.887, 0.908, 7.876], [4.263, 3.494, 6.844], [10.034, 6.24, 5.681], [3.401, 6.332, 15.242], [9.0, 3.042, 11.712], [4.219, 4.968, 6.177], [1.998, 7.97, 16.85], [3.494, 1.827, 9.116], [4.691, 6.632, 10.526], [2.198, 8.648, 14.436], [7.697, 0.242, 5.702], [10.056, 4.025, 12.553], [8.454, 5.959, 6.057], [6.894, 6.316, 11.82], [2.475, 3.906, 11.03], [9.984, 8.66, 13.064], [3.634, 6.554, 8.039], [2.22, 6.694, 5.875], [8.976, 6.383, 10.219], [1.938, 1.7, 6.79], [7.77, 4.581, 5.467], [6.352, 8.117, 5.961], [4.83, 7.526, 5.817], [7.639, 4.116, 9.634], [5.921, 0.404, 10.619], [6.91, 1.706, 10.804], [3.028, 2.708, 6.088], [8.907, 8.815, 8.829], [8.712, 5.296, 9.092], [8.655, 2.882, 6.984], [9.172, 1.959, 9.413], [0.666, 7.85, 12.179], [3.708, 3.983, 12.065], [2.481, 2.367, 10.297], [6.239, 4.008, 15.108], [7.491, 9.409, 8.345], [9.236, 10.458, 5.258], [0.541, 7.594, 7.776], [8.088, 2.738, 10.42], [6.641, 9.567, 5.229], [3.904, 3.24, 8.436], [10.012, 4.357, 8.807], [6.676, 9.781, 9.69], [6.643, 8.289, 7.544], [3.384, 6.455, 9.641], [2.016, 7.219, 15.328], [2.559, 9.688, 11.757], [7.672, 0.173, 7.336], [5.619, 5.189, 14.16], [0.144, 10.117, 7.543], [0.609, 8.67, 5.374], [5.844, 3.1, 6.673], [0.024, 8.908, 8.624], [0.727, 7.261, 6.175], [7.322, 1.73, 5.15], [8.459, 6.537, 11.783], [0.956, 3.896, 11.639], [2.596, 5.056, 9.926], [1.306, 0.767, 5.618], [0.179, 10.134, 5.913], [1.607, 8.58, 11.102], [0.671, 2.4, 7.591], [8.665, 8.088, 12.251], [3.73, 6.478, 6.442], [7.495, 7.1, 5.415], [4.667, 0.984, 9.779], [7.357, 3.101, 6.056], [10.427, 2.11, 18.792], [7.37, 7.132, 15.673], [7.406, 7.335, 22.153], [0.838, 3.939, 18.444], [10.158, 5.561, 18.943], [8.554, 2.085, 22.581], [4.798, 5.185, 18.879], [8.88, 3.836, 20.768], [4.979, 2.154, 18.987], [4.788, 0.594, 16.748], [3.304, 5.581, 22.579], [0.906, 3.832, 20.575], [0.867, 9.084, 22.534], [0.586, 0.277, 18.311], [8.377, 8.994, 16.209], [8.555, 9.083, 22.581], [6.291, 3.718, 18.499], [6.155, 3.837, 20.568], [3.797, 9.442, 13.414], [2.996, 1.809, 16.294], [0.631, 7.244, 18.396], [7.406, 3.835, 22.155], [3.31, 9.088, 22.578], [6.114, 9.086, 22.522], [4.746, 9.087, 21.048], [10.303, 4.136, 16.691], [9.998, 9.085, 21.059], [3.309, 2.085, 22.577], [9.392, 5.488, 12.599], [3.625, 3.835, 20.76], [4.75, 9.378, 18.867], [10.467, 9.056, 18.999], [9.615, 7.373, 17.112], [3.63, 7.336, 20.768], [5.923, 2.574, 14.435], [4.745, 2.087, 21.048], [7.409, 0.334, 22.154], [0.865, 2.086, 22.536], [9.997, 2.086, 21.06], [2.159, 3.834, 22.158], [6.145, 0.505, 18.443], [7.284, 2.076, 17.778], [8.878, 7.338, 20.763], [6.109, 5.586, 22.525], [2.159, 7.335, 22.159], [6.156, 7.334, 20.566], [0.908, 7.338, 20.574], [4.736, 7.191, 17.051], [3.629, 0.338, 20.761], [7.328, 9.582, 17.744], [7.808, 4.243, 15.362], [2.164, 0.335, 22.16], [2.974, 3.386, 15.033], [3.91, 9.152, 17.18], [7.668, 5.074, 18.073], [2.571, 3.277, 17.603], [2.04, 5.709, 18.172], [0.861, 5.589, 22.526], [2.412, 10.542, 17.624], [8.552, 5.588, 22.578], [4.743, 5.585, 21.05], [3.765, 5.328, 17.276], [6.113, 2.088, 22.522], [5.404, 4.138, 16.545], [1.267, 1.317, 15.617], [8.767, 5.597, 16.645], [7.636, 10.429, 15.065], [8.882, 0.335, 20.768], [0.908, 0.334, 20.579], [6.157, 0.334, 20.568], [5.432, 7.113, 15.126], [9.993, 5.588, 21.054], [5.877, 8.015, 11.464], [0.886, 6.138, 15.068], [9.006, 2.018, 15.863], [3.915, 0.82, 14.036], [0.632, 10.042, 15.047], [1.142, 4.183, 15.139], [9.875, 8.446, 14.636], [5.035, 5.648, 12.311], [5.837, 0.61, 15.031], [4.818, 7.635, 13.102], [10.387, 3.311, 13.904], [0.525, 1.198, 11.416], [4.859, 9.079, 15.215], [5.481, 10.016, 11.879], [4.107, 2.78, 13.622], [9.968, 10.288, 16.699]]}, "run_times": ["melt and quench of 2 cells with the learned potential PET-MAD, 64 runs (160 atoms): 2,382 to 5,599 s each on 4 vCPUs (AMD EPYC, Intel Xeon).", "r²SCAN relaxation, 128 runs (160 atoms): 110 to 929 s each on 16 vCPUs (AMD EPYC, Intel Xeon).", "HSE06 single point, 4 runs (160 atoms): 426 to 671 s each on 16 vCPUs (AMD EPYC)."]}